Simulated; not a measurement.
{"formula": "Ti3VPd12", "space_group": "P4/mmm", "property": "relaxed structure and formation energy", "method": {"name": "r²SCAN", "program": "dft", "known_error": "On magnetic metals in our tests, it missed measured formation enthalpies by 0.08 eV per atom and volumes by 2% on average. Its competing phases and elements may have used any of our builds. Put on one zero, their energies agreed within 0.13 meV per atom in nine of ten, but about one magnetic run in fifty ended in another state."}, "notes": ["A learned potential took the relaxation's first steps, and DFT finished it. No distortion of lower symmetry was looked for, except any that an order of spins or orbitals brings, so the crystal may be unstable against one.", "The hull is built from a list of measured and predicted phases of these elements, in the same method. Most of those were relaxed by a learned potential and then loosely by DFT, which in a few left the potential's cell as it was.", "In our tests the cohesive energies of 22 transition metals missed by 0.4 eV per atom on average, and a compound carries its elements' errors in proportion.", "The states at the Fermi level are averaged over about 0.1 eV.", "A label such as Ti1 counts that element's sites, in the structure's order.", "The formation energy is relative to ω-Ti (lower in r²SCAN than its usual form), bcc V and fcc Pd (ferromagnetic in r²SCAN, unlike the real metal; the moments lower that metal by about 10 meV per Pd atom).", "Our list of phases has no other structure of this formula, so none was compared.", "r²SCAN can give a metal moments that are too large, or that the real one lacks, and can choose the wrong order."], "caution": "Some of these results are doubtful; see the notes after them.", "values": {"formation_energy_eV_per_atom": -0.565, "energy_above_hull_meV_per_atom": 0, "cohesive_energy_eV_per_atom": 4.81, "band_gap_eV": 0.0, "states_at_fermi_level_per_eV_per_atom": 0.2, "unenhanced_sommerfeld_coefficient_mJ_per_K2_per_mol_of_atoms": 0.47, "density_g_per_cm3": 10.36, "volume_Å3_per_atom": 14.75, "magnetic_order": "ferromagnetic", "kind_of_order_is_decided_in_this_method": false, "net_moment_μB_per_formula_unit": 1.84, "dimensions_of_bonding": 3, "is_polar": false, "nearest_neighbours_Å": {"Ti–Pd": 2.71, "Pd–Pd": 2.75, "V–Pd": 2.75}, "neighbours": {"Ti1 and Ti2": "12 Pd at 2.71 to 2.79 Å [cuboctahedron]", "V": "12 Pd (4 at 2.75 and 8 at 2.77 Å) [cuboctahedron]", "Pd1, Pd3 and Pd4": "8 Pd at 2.75 Å and 4 Ti at 2.75 to 2.79 Å [cuboctahedron]", "Pd2": "4 V at 2.75 Å and 8 Pd at 2.77 Å [cuboctahedron]", "Pd5": "2 Ti at 2.71 Å, 8 Pd (6 at 2.75 and 2 at 2.77 Å) and 2 V at 2.77 Å [cuboctahedron]"}, "shortest_distances_of_other_pairs_Å": {"Ti–V": 3.86, "Ti–Ti": 3.89, "V–V": 3.89}, "lowest_mixture_of_other_formulas": [{"formula": "TiPd3", "space_group": "P6_3/mmc", "share_of_atoms": 0.75, "formation_energy_eV_per_atom": -0.658, "structure_is_from": "the Materials Project"}, {"formula": "VPd3", "space_group": "I4/mmm", "share_of_atoms": 0.25, "formation_energy_eV_per_atom": -0.278, "structure_is_from": "the Materials Project"}], "energy_above_that_mixture_meV_per_atom": -1}, "structure": {"cell": {"a": 3.892, "c": 15.575}, "sites": [["Ti", "1a", 0, 0, 0], ["Ti", "2g", 0, 0, 0.2524], ["V", "1b", 0, 0, 0.5], ["Pd", "1c", 0.5, 0.5, 0], ["Pd", "1d", 0.5, 0.5, 0.5], ["Pd", "2h", 0.5, 0.5, 0.2489], ["Pd", "4i", 0, 0.5, 0.1244], ["Pd", "4i", 0, 0.5, 0.3733]], "relaxed_in": "r²SCAN", "before_relaxation": {"source": "a calculated one from the Alexandria database", "space_group": "P4/mmm", "cell": {"a": 3.919, "c": 15.723}, "sites": [["Ti", "1a", 0, 0, 0], ["Ti", "2g", 0, 0, 0.2521], ["V", "1b", 0, 0, 0.5], ["Pd", "1c", 0.5, 0.5, 0], ["Pd", "1d", 0.5, 0.5, 0.5], ["Pd", "2h", 0.5, 0.5, 0.2494], ["Pd", "4i", 0, 0.5, 0.1246], ["Pd", "4i", 0, 0.5, 0.374]]}}, "notes_on_the_results": {"notes": ["The magnetic order is undecided, since the lowest states are too close to rank with confidence."]}, "run_times": {"relaxation_and_ground_state": ["The learned potential PET-OMat, first guess at the structure, which DFT may not use (16 atoms): 8 s on 4 vCPUs (Intel Xeon).", "r²SCAN single point, 4 runs (16 atoms): from 16 s (243 k-points, light settings) to 42 s (200 k-points, spin-polarised, light settings) on 4 vCPUs (Intel Xeon), summing to 1.9 min.", "r²SCAN single point, 11 runs (spin-polarised): from 18 s (16 atoms, 243 k-points, light settings) to 3.0 min (32 atoms, 576 k-points) on 16 vCPUs (Intel Xeon), summing to 12 min.", "r²SCAN relaxation (16 atoms, 196 k-points, spin-polarised, 5 steps): 38 s on 16 vCPUs (Intel Xeon).", "r²SCAN single point with band energies (16 atoms, 1,152 k-points, bands at 111 k-points, spin-polarised): 78 s on 16 vCPUs (AMD EPYC).", "Together these used 3.9 vCPU-hours."]}}